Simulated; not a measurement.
{"formula": "Ti6Si2B", "space_group": "P-62m", "property": "optical response and colour of a metal", "method": {"name": "r²SCAN", "program": "dft", "known_error": "In our tests on 21 metals, its reflectance near 633 nm missed the measured one by 4 percentage points in the median, but by 19 to 28 in copper, TiN and AuAl₂, and in an earlier test by 38 in VN."}, "notes": ["The spectrum is that of independent particles, without local fields or spin–orbit coupling. The free electrons' damping isn't calculated, but taken as 0.1 eV. The transitions between bands are smeared by 0.1 eV, and their lifetimes, which would smooth peaks and dips, are left out.", "A reflectance is a flat surface's at normal incidence, and the colour is that of its mirror reflection in daylight. They and ε are means over polarisations. The film is free-standing and has that mean ε, and the sunlight is AM1.5G. The sphere is far smaller than the wavelength, and a value for a range is a mean over photon energy. The dip is the lowest clear local minimum from 390 to 750 nm, and its place is only rough.", "The lowest plasmon is taken as the first energy at which ε₁ rises through zero with an ε₂ under 2, or under 5 if that zero is sharp. The strongest peak of energy loss can lie far higher. Over 8 eV ε₁ often grazes zero, so the plasmon can be many eV wide, and another zero could have counted. Its energy hasn't been tested against measurement."], "structure": {"cell": {"a": 6.771, "c": 3.305}, "sites": [["Ti", "3f", 0.2386, 0, 0], ["Ti", "3g", 0.5998, 0, 0.5], ["Si", "2c", "1/3", "2/3", 0], ["B", "1b", 0, 0, 0.5]], "relaxed_in": "r²SCAN", "starting_structure": "a measured one from the Crystallography Open Database"}, "values": {"unscreened_plasma_energy_of_free_electrons_eV": 2.98, "least_unscreened_plasma_energy_over_polarisations_eV": 1.85, "polarisation_of_plasmon_and_onset": "along c", "lowest_plasmon_eV": 18.58, "interband_onset_eV": null, "reflectance_percent": {"450 nm": 42, "550 nm": 43, "633 nm": 61, "650 nm": 61}, "permittivity_at_633_nm": {"ε1": -6.5, "ε2": 20}, "dip_in_reflectance": {"wavelength_nm": 520, "reflectance_percent": 40}, "interband_ε2": {"0.5 eV": 48, "0.75 eV": 27, "1 eV": 30, "1.25 eV": 38, "1.5 eV": 32, "2 eV": 17, "3 eV": 21, "5 eV": 7.7}, "plasmonic_quality_−ε1/ε2_at_633_nm": 0.33, "colour_CIELAB": {"L*": 74, "a*": 12, "b*": 4, "C*": 13}, "sunlight_absorbed_by_an_opaque_piece_percent": 45, "daylight_through_a_10_nm_film_percent": 34, "width_of_hyperbolic_range_eV": 0.0, "absorption_of_a_small_sphere_in_water_um2_per_um3": {"400 to 700 nm": 14, "700 to 1350 nm": 4.0}, "mean_interband_ε2_from_800_to_2500_nm": 33}, "ground_state": {"method": "r²SCAN", "program": "dft", "energy_above_hull_meV_per_atom": 0, "magnetic_order": "none"}, "notes_on_the_results": {"notes": ["The free electrons' plasma energy is 2.98 eV (1.8 across c and 4.5 along c). The plasmon is given for light polarised along c, where the crystal conducts best. That polarisation's ε₁ first rises through zero at 0.75 eV, but with an ε₂ of 14 that is too damped to count as a plasmon. The lowest zero that is sharp, or has little loss, is the plasmon at 18.58 eV.", "Up to 8 eV, the mean ε₂ of the transitions between bands has local peaks of 37 at 1.3 eV, 21 at 3.0 eV and 9.9 at 6.0 eV. For light polarised along c, the ε₂ of the transitions between bands is already over 1 at 0.3 eV, the lowest energy that is looked at, so no onset is given. A clear window, in which it stays under 1 just above the plasmon, is looked for only where the plasmon lies under 5 eV.", "Between 0.5 and 5 eV, a small sphere of it in water absorbs with its most prominent peak at 2.24 eV, where its cross-section for each volume is 18 μm² per μm³ and ε is 0.86 + 11i for the polarisation that absorbs most. By 5 eV that cross-section has risen further, to 55. The sphere's plasmon needs ε₁ near −3.5 and a small ε₂.", "From 5.34 eV to 6.01 eV, ε₁ is negative for one polarisation and positive for another, and that is the widest of several such stretches. But to count as hyperbolic it has to be larger in size than ε₂ in both, and no such range is 0.05 eV wide. Within that stretch it comes nearest at 5.44 eV, where ε is −0.73 + 9.1i across c and 0.69 + 8.1i along c."]}, "run_times": {"this_property": ["r²SCAN single point with independent-particle optics (9 atoms, 637 k-points, 71 empty bands): 28 min on 4 vCPUs (AMD EPYC)."]}}